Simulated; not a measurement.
{"formula": "NaYTe4O10", "space_group": "P4_2/nbc", "property": "the gap in a hybrid made for molecules, with unscreened exchange at long range", "method": {"name": "a long-range corrected hybrid, starting from the crystal as relaxed in r²SCAN", "program": "dft", "settings": {"hybrid": "CAM-B3LYP"}, "run_in": "CAM-B3LYP", "as_run": ["The DFT code calculated the crystal as relaxed in r²SCAN, with no atom moved, in CAM-B3LYP, which has 19% exact exchange at short range and 65% at long range, with parameters fitted to molecules."], "in_general": "CAM-B3LYP (Yanai et al., 2004) and LC-ωPBE (Vydrov and Scuseria, 2006) lack a crystal's screening. Spin–orbit coupling and zero-point motion are left out. Allowing for those, in our tests CAM-B3LYP's gaps were 1 to 3 eV too wide in semiconductors and main-group oxides, and LC-ωPBE's 4 to 5, reaching 5 and 7 with partly filled d shells. CAM-B3LYP was within about 1 eV in alkali halides and alkaline-earth fluorides. The DFT code gives the levels and the moments. Our own scripts find the band edges, taking levels between the k-mesh's points from a like hybrid of shorter range."}, "notes": ["The DFT code calculated the crystal as relaxed in r²SCAN, with no atom moved, in CAM-B3LYP, which has 19% exact exchange at short range and 65% at long range, with parameters fitted to molecules."], "values": {"band_gap_by_CAM-B3LYP_in_eV": 7.5}, "structure": {"origin_choice": 2, "cell": {"a": 8.987, "c": 13.429}, "sites": [["Na", "4c", 0.25, 0.25, 0.25], ["Y", "4a", 0.25, 0.25, 0], ["Te", "16k", 0.0343, 0.5574, 0.1208], ["O", "8j", 0.5473, 0.5473, 0.25], ["O", "16k", 0.0299, 0.1245, 0.9477], ["O", "16k", 0.0936, 0.1695, 0.3716]], "relaxed_in": "r²SCAN", "starting_structure": "a measured one from the Crystallography Open Database"}, "notes_on_the_results": {"notes": ["Band gap (CAM-B3LYP): 7.50 eV, direct, at Γ. The valence bands are as high at a point near k = (0, 0, 0.22), to within 0.01 eV. r²SCAN's own gap is 3.74 eV, and direct. Here k is in the reciprocal axes of the conventional cell."]}, "run_times": {"this_calculation": ["CAM-B3LYP single point (64 atoms, 8 k-points): 2.6 min on 32 vCPUs (AMD EPYC).", "The DFT code, double-range-separated hybrid single point with band energies (64 atoms, 8 k-points, bands at 4 k-points): 4.4 min on 32 vCPUs (AMD EPYC).", "Together these used 3.7 vCPU-hours."]}}